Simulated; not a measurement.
{"formula": "AgBSe2", "space_group": "P-1", "property": "band gap under pressure", "method": {"name": "r²SCAN+rVV10, from cells of slightly less and more volume with the shape and atoms relaxed, at 0 K", "program": "dft", "known_error": "In our tests of r²SCAN on nine mostly stiff crystals without moments, the gap's dE/d ln V was on average 1.0 eV from the measured one and its dE/dP 7 meV per GPa, though a soft crystal's error per GPa can be many times that."}, "notes": ["Its molecules, chains or layers are only weakly bound to one another, so the modulus, and any slope per GPa, is rough.", "The remaining notes are on the crystal's structure and ground state.", "r²SCAN+rVV10 puts Cu's and Ag's filled d levels too high, so such a compound's gap is typically 0.6 to 1.1 eV too narrow, and can close."], "caution": "The crystal's structure or ground state is in some doubt; see the notes after the results.", "values": {"gap_slope_with_pressure_meV_per_GPa": -179, "gap_slope_with_log_volume_eV": 2.86, "least_direct_gap_slope_with_log_volume_eV": 2.86, "hydrostatic_bulk_modulus_GPa": 16.0}, "structure": {"cell": {"a": 4.411, "b": 7.189, "c": 7.056, "alpha": 59.59, "beta": 85.59, "gamma": 88.16}, "sites": [["Ag", "2i", 0.245, 0.1204, 0.5056], ["B", "2i", 0.1033, 0.5802, 0.6024], ["Se", "2i", 0.1013, 0.7085, 0.2771], ["Se", "2i", 0.2682, 0.6894, 0.7714]], "relaxed_in": "r²SCAN+rVV10", "starting_structure": "a calculated one from the Alexandria database"}, "ground_state": {"method": "r²SCAN+rVV10", "program": "dft", "energy_above_hull_meV_per_atom": 117, "band_gap_eV": 1.12, "magnetic_order": "none"}, "notes_on_the_results": {"notes": ["With 2% less and more volume (steps of 0.02 in ln V), and the shape and atoms relaxed, the pressure changes by +0.35 and −0.29 GPa, which is a bulk modulus of 16.0 GPa. Each 1% of volume changes a by 0.29%, b by 0.14% and c by 0.39%, and the angles too.", "The r²SCAN+rVV10 gap changes by −59 meV when squeezed and by +56 meV when stretched, so dE/d ln V is 2.86 eV and dE/dP is −179.4 meV per GPa.", "The gap stays direct, so the least direct gap has nearly the same slope.", "The remaining notes are on the crystal's structure and ground state.", "Another structure of this formula, one built by analogy with a form of CuBSe₂, in space group I-42d, lies 71 meV per atom below the crystal."]}, "run_times": {"this_property": ["r²SCAN+rVV10 relaxation in a fixed cell, 11 runs (8 atoms, 210 k-points): from 7 s (1 step) to 66 s (6 steps) on 16 vCPUs, summing to 4.7 min.", "r²SCAN+rVV10 single point with band energies, 3 runs (8 atoms, bands at 52 k-points): from 23 s to 38 s (both of those: 60 k-points) on 4 vCPUs (Intel Xeon), summing to 84 s.", "Together these used 81 vCPU-minutes."]}}